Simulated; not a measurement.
{"title": "The residual resistivity of PtSi (MnP type) with Pt on sites of Si, 3.0 for each 100 of all its sites, which is 6% of its Si sites", "composition, at.%": {"Si": 47.0, "Pt": 53.0}, "the perfect crystal": "PtSi (MnP type), Pnma (62)", "series": ["The residual resistivity of PtSi (MnP type) with Pt on sites of Si", "The residual resistivity of PtSi (MnP type) with defects, about 3 for each 100 of all the crystal's sites", "The residual resistivity of silicides with the other element on sites of Si, about 3 for each 100 of all the crystal's sites"], "method": "The Kubo–Greenwood formula, summed by our own script on the levels and velocities of plane-wave PAW DFT in VASP 6.6.1, in r²SCAN, PBEsol and LDA, all on structures that PBEsol relaxed at 400 eV on 2×2×2 k-points. Each method has one self-consistent run on each cell, on 8 other inequivalent k-points, at 400 eV, with a Gaussian smearing of 0.1 eV and the PBE PAW datasets Si and Pt. The runs have no spin, and no moments were tried. A periodic cell conducts perfectly by itself, so each one's conductivity, as a mean over directions, was summed with an added scattering rate η of 0.1 to 0.5 eV (a Lorentzian's half width), and fitted to 1/(ρ + aη) + cη. The result is the cells' mean ρ, and the extrapolation is our own. The atoms are at rest, so it leaves out phonons, as well as grain boundaries, surfaces, spin–orbit coupling and localisation beyond the cell.", "structures found by": "Three supercells of different shapes each had 100 Si and 100 Pt sites. In each, 6 random Si atoms were replaced by Pt. Each cell was shaken and relaxed on the learned potential PET-MAD, and PBEsol then relaxed its atoms and its cell. The disorder is frozen in, and wasn't annealed. We didn't calculate whether the crystal would hold so much, or would hold it in this form, so a real film may instead have other defects, clusters or a second phase.", "our tests": "We compared about 680 of our results with about 3 defects for each 100 sites, in PBEsol, with the dilute limit by another method and program, which they needn't match exactly. In hosts with ample carriers, about 530 defects with no spin gave a median of 0.99 times that limit, with four fifths between 0.78 and 1.22 times, and all between 0.3 and 2.5. Another 70 weak scatterers, whose limit is under 5 µΩ·cm, gave 0.8 to 2.3 times, and 34 that were run with spin 0.2 to 1.9. In semimetals and other hosts with few carriers, 46 gave 0.1 to 3.3 times. That leaves out the cases that we call unresolved and ten whose guests lay in another place, and no larger amount was compared. The functionals share these errors, so their spread is no bound on them.", "lab check": "This method narrowly passed its lab check on crystals. r²SCAN (or PBEsol, for three with moments) was off by a factor of 1.32 on average, where our limit for passing is 1.35, against the measured residual resistivities of 21 crystals with 2 to 26% of vacancies or solutes. It gave 0.6 to 1.3 times the measured value, but 3.5 times for one nitride whose perfect crystal is unstable. It put in the right order all ten pairs that differ only in amount, and whose measured values differ by over 20%. None had interstitials or exchanged atoms, and none was of NiAl, TiN, Ru, Mo, Rh or Ir.", "doubts": ["Some of these results are doubtful; see the notes after them."], "results": {"r²SCAN": {"the residual resistivity, in µΩ·cm": 46.2, "the same from each cell alone, µΩ·cm": [52.2, 39.4, 46.9], "the same from η of 0.2 to 0.6 eV, µΩ·cm": 51.3, "the same for the perfect crystal, which should give zero, µΩ·cm": 2.2, "states at the Fermi level, per eV and atom": 0.23, "the perfect crystal's states there": 0.27}, "PBEsol": {"the residual resistivity, in µΩ·cm": 47.0, "the same from each cell alone, µΩ·cm": [54.4, 39.0, 47.5], "the same from η of 0.2 to 0.6 eV, µΩ·cm": 52.3, "the same for the perfect crystal, which should give zero, µΩ·cm": 2.8, "states at the Fermi level, per eV and atom": 0.25, "the perfect crystal's states there": 0.29}, "LDA": {"the residual resistivity, in µΩ·cm": 47.4, "the same from each cell alone, µΩ·cm": [55.0, 39.5, 47.7], "the same from η of 0.2 to 0.6 eV, µΩ·cm": 52.9, "the same for the perfect crystal, which should give zero, µΩ·cm": 2.9, "states at the Fermi level, per eV and atom": 0.25, "the perfect crystal's states there": 0.28}}, "the methods' range, as % of their mean": 3, "the resistivity over the number of defects for each 100 of all the sites, µΩ·cm": {"r²SCAN": 15, "PBEsol": 16, "LDA": 16}, "each element's rough share of the states at the Fermi level within the atoms' spheres, in r²SCAN, %": {"Si": 19, "Pt": 81}, "the relaxed cells, in PBEsol": {"density, g/cm³": 13.0, "the perfect crystal's density, g/cm³": 12.4, "swelling over the perfect crystal with as many sites, % by volume (unsure by 0.5 points or more)": 0.1, "the largest principal strain of any cell against the perfect crystal, at equal volumes, % (unsure by up to 2 points)": 2.5, "rms move of the atoms from their sites, Å": 0.14, "shortest and typical distance from an atom of the first element to the nearest of the second, Å": {"Si–Si": [2.72, 2.82], "Si–Pt": [2.31, 2.41], "Pt–Pt": [2.63, 2.81]}}, "the first cell": {"vectors, Å": [[5.617, 3.566, -12.073], [11.145, 7.102, 5.986], [5.581, -14.217, -0.003]], "atoms, Å": [["Si", 12.01, -9.44, -8.73], ["Si", 10.16, 6.23, -9.53], ["Si", 9.4, 4.38, -6.55], ["Si", 7.38, -11.58, 0.43], ["Si", 11.89, -6.08, -8.77], ["Si", 10.09, -7.98, 2.58], ["Si", 14.95, -6.29, -6.52], ["Si", 7.37, -7.97, 0.43], ["Si", 10.14, -4.5, 2.56], ["Si", 14.86, -2.7, -6.6], ["Si", 7.35, -4.44, 0.47], ["Si", 6.59, -2.5, -2.57], ["Si", 10.35, -0.64, -3.38], ["Si", 9.34, -2.69, -0.45], ["Si", 7.35, -0.83, -5.56], ["Si", 12.0, 0.56, -8.71], ["Si", 10.16, -0.91, 2.5], ["Si", 14.98, 0.9, -6.59], ["Si", 7.37, -0.88, 0.41], ["Si", 10.33, 2.5, -3.35], ["Si", 9.37, 0.89, -0.56], ["Si", 7.42, 2.63, -5.61], ["Si", 12.17, 4.43, -8.61], ["Si", 10.16, 2.69, 2.52], ["Si", 14.96, 4.44, -6.6], ["Si", 7.38, 2.64, 0.43], ["Si", 12.19, -9.87, -2.51], ["Si", 10.18, 6.16, -3.54], ["Si", 9.36, 4.46, -0.46], ["Si", 13.03, -8.02, -5.5], ["Si", 12.13, -9.79, 3.52], ["Si", 10.15, 6.26, 2.51], ["Si", 14.96, 7.99, -6.58], ["Si", 12.97, -8.01, 0.5], ["Si", 12.17, -6.23, -2.48], ["Si", 15.73, -4.45, -3.54], ["Si", 14.96, -6.24, -0.53], ["Si", 12.97, -4.47, -5.55], ["Si", 12.17, -6.25, 3.5], ["Si", 15.74, -4.44, 2.44], ["Si", 20.54, -2.63, -6.55], ["Si", 12.97, -4.44, 0.49], ["Si", 12.15, -2.59, -2.47], ["Si", 15.72, -0.88, -3.56], ["Si", 14.96, -2.7, -0.53], ["Si", 12.96, -0.86, -5.56], ["Si", 12.17, -2.7, 3.51], ["Si", 15.73, -0.87, 2.41], ["Si", 14.93, -2.64, 5.59], ["Si", 12.97, -0.88, 0.43], ["Si", 15.74, 2.66, -3.56], ["Si", 14.89, 0.89, -0.6], ["Si", 12.98, 2.64, -5.64], ["Si", 12.17, 0.88, 3.48], ["Si", 4.61, -4.37, -3.56], ["Si", 3.76, -6.22, -0.41], ["Si", 12.98, 2.64, 0.41], ["Si", 12.17, 4.35, -2.53], ["Si", 15.74, 6.23, -3.59], ["Si", 14.96, 4.48, -0.54], ["Si", 12.95, 6.2, -5.57], ["Si", 12.19, 4.4, 3.45], ["Si", 4.77, -0.61, -3.46], ["Si", 3.82, -2.67, -0.48], ["Si", 12.98, 6.2, 0.43], ["Si", 17.75, -6.23, -2.58], ["Si", 4.64, 2.79, -9.61], ["Si", 3.74, 0.93, -6.63], ["Si", 18.54, -4.43, -5.57], ["Si", 17.77, -6.3, 3.38], ["Si", 4.75, 2.49, -3.41], ["Si", 3.81, 0.9, -0.51], ["Si", 18.57, -4.42, 0.4], ["Si", 17.74, -2.64, -2.6], ["Si", 9.46, -9.71, -6.56], ["Si", 18.58, -0.9, -5.55], ["Si", 6.6, -9.81, -2.59], ["Si", 10.21, -8.08, -3.49], ["Si", 9.34, -9.77, -0.44], ["Si", 7.38, -7.98, -5.54], ["Si", 17.74, 0.91, -2.56], ["Si", 9.39, -6.23, -6.49], ["Si", 18.56, 2.67, -5.58], ["Si", 6.56, -6.15, -2.59], ["Si", 10.17, -4.4, -3.47], ["Si", 9.43, -6.23, -0.53], ["Si", 7.37, -4.42, -5.53], ["Si", 6.58, -2.66, -8.58], ["Si", 9.45, -2.68, -6.54], ["Si", 7.45, -0.86, -11.55], ["Si", 6.62, 0.96, -8.6], ["Si", 10.21, 2.6, -9.62], ["Si", 9.39, 0.83, -6.6], ["Si", 1.82, -0.86, 0.43], ["Pt", 5.54, 0.9, 1.2], ["Pt", 11.23, -7.87, -6.96], ["Pt", 8.4, 4.48, -10.21], ["Pt", 13.98, -8.07, -7.86], ["Pt", 11.14, -9.71, 1.26], ["Pt", 11.07, -4.52, -6.88], ["Pt", 8.38, -9.79, 1.87], ["Pt", 13.95, -4.59, -7.83], ["Pt", 12.1, -2.75, -8.6], ["Pt", 11.22, -6.26, 1.18], ["Pt", 11.08, -0.92, -6.95], ["Pt", 8.48, -6.22, 1.7], ["Pt", 13.99, -0.84, -7.88], ["Pt", 11.1, -2.57, -4.69], ["Pt", 5.47, -0.9, -1.07], ["Pt", 8.35, -2.67, -4.21], ["Pt", 8.41, -0.93, -1.87], ["Pt", 11.15, -2.77, 1.25], ["Pt", 11.22, 2.61, -7.37], ["Pt", 8.38, -2.67, 1.86], ["Pt", 14.0, 2.69, -7.93], ["Pt", 6.46, 0.97, -2.67], ["Pt", 11.2, 1.07, -5.09], ["Pt", 5.47, 2.81, -0.96], ["Pt", 8.52, 0.87, -4.31], ["Pt", 8.42, 2.73, -1.86], ["Pt", 11.1, 0.9, 1.21], ["Pt", 11.19, 6.19, -7.2], ["Pt", 8.32, 0.86, 1.81], ["Pt", 13.98, 6.22, -7.93], ["Pt", 11.14, 4.34, -4.87], ["Pt", 11.2, -8.03, -1.15], ["Pt", 8.39, 4.42, -4.21], ["Pt", 13.98, -8.02, -1.86], ["Pt", 11.14, 4.53, 1.2], ["Pt", 16.77, -4.44, -7.2], ["Pt", 8.34, 4.41, 1.85], ["Pt", 13.95, -7.98, 4.16], ["Pt", 16.73, -6.25, -4.89], ["Pt", 11.18, -4.44, -1.13], ["Pt", 13.96, -6.23, -4.16], ["Pt", 13.95, -4.48, -1.86], ["Pt", 16.75, -6.22, 1.07], ["Pt", 16.81, -0.92, -7.21], ["Pt", 13.97, -6.21, 1.84], ["Pt", 13.98, -4.4, 4.16], ["Pt", 16.68, -2.68, -4.91], ["Pt", 11.06, -1.03, -0.92], ["Pt", 13.91, -2.69, -4.21], ["Pt", 14.0, -0.99, -1.86], ["Pt", 16.74, -2.67, 1.06], ["Pt", 16.8, 2.65, -7.24], ["Pt", 13.96, -2.64, 1.82], ["Pt", 13.98, -0.88, 4.15], ["Pt", 12.05, 0.85, -2.54], ["Pt", 16.74, 0.88, -4.92], ["Pt", 11.08, 2.8, -0.97], ["Pt", 14.05, 0.89, -4.32], ["Pt", 14.0, 2.73, -1.89], ["Pt", 5.55, -6.16, -4.93], ["Pt", 11.2, 2.66, 4.85], ["Pt", 13.93, 0.87, 1.79], ["Pt", 2.84, -4.47, -1.86], ["Pt", 16.66, 4.44, -4.93], ["Pt", 11.18, 6.2, -1.21], ["Pt", 13.92, 4.43, -4.25], ["Pt", 13.93, 6.22, -1.94], ["Pt", 5.57, -2.5, -4.88], ["Pt", 11.17, 6.13, 4.76], ["Pt", 13.94, 4.39, 1.77], ["Pt", 2.8, -0.89, -1.92], ["Pt", 16.72, 8.01, -4.93], ["Pt", 16.76, -4.44, -1.24], ["Pt", 13.94, 7.99, -4.24], ["Pt", 19.57, -4.4, -1.95], ["Pt", 5.59, 1.01, -5.23], ["Pt", 5.64, -11.65, -1.34], ["Pt", 2.83, 0.89, -4.24], ["Pt", 8.4, -11.56, -1.91], ["Pt", 10.36, -7.85, -9.53], ["Pt", 11.3, -9.85, -11.14], ["Pt", 16.73, -0.86, -1.22], ["Pt", 19.51, -2.69, -4.25], ["Pt", 8.32, -7.99, -7.79], ["Pt", 11.17, -9.88, -4.81], ["Pt", 5.64, -7.98, -1.39], ["Pt", 8.38, -9.75, -4.22], ["Pt", 8.43, -8.02, -1.87], ["Pt", 10.32, -4.49, -9.59], ["Pt", 5.83, -9.78, 0.73], ["Pt", 16.73, 2.71, -1.21], ["Pt", 19.42, 0.9, -4.27], ["Pt", 8.31, -4.44, -7.79], ["Pt", 11.14, -6.24, -4.69], ["Pt", 5.65, -4.31, -1.31], ["Pt", 8.35, -6.22, -4.17], ["Pt", 8.41, -4.45, -1.85], ["Pt", 10.28, -0.96, -9.56], ["Pt", 5.76, -6.22, 0.77], ["Pt", 5.55, -0.84, -7.31], ["Pt", 8.26, -2.67, -10.27], ["Pt", 8.27, -0.95, -7.81], ["Pt", 5.72, -2.6, 1.01], ["Pt", 5.68, 2.89, -7.36], ["Pt", 8.37, 0.98, -10.29], ["Pt", 8.44, 2.61, -7.91]]}, "notes_on_the_results": {"doubts": ["Even with no defects, the shaken crystal's atoms ended 0.10 Å (rms) from the sites that another functional gave, so the host is unstable, or its structure depends on the functional. Its own distortion is in these values and in the perfect crystal's.", "In our other runs, in r²SCAN, this crystal distorted throughout a point defect's cell, so part of the value may come from the host's own distortion."]}, "run_times": ["relaxations with the learned potential PET-MAD, and not DFT, 4 runs (200 atoms): 50 to 1,991 s each on 4 vCPUs (AMD EPYC, Intel Xeon).", "PBEsol relaxation, in VASP, 4 runs (200 atoms): 1,197 to 3,595 s each on 32 vCPUs (AMD EPYC, Intel Xeon).", "r²SCAN single point with optical matrix elements, in VASP, 6 runs (200 atoms): 1,294 to 3,108 s each on 32 vCPUs (AMD EPYC, Intel Xeon).", "PBEsol single point with optical matrix elements, in VASP, 6 runs (200 atoms): 803 to 2,107 s each on 32 vCPUs (AMD EPYC, Intel Xeon).", "LDA single point with optical matrix elements, in VASP, 6 runs (200 atoms): 789 to 1,728 s each on 32 vCPUs (AMD EPYC, Intel Xeon)."]}